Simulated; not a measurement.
{"formula": "La2Hf2O7", "space_group": "Fd-3m", "property": "the optical frequencies, with the atoms that move in each", "method": {"name": "lattice dynamics at Γ, starting from the crystal as relaxed in revPBE", "program": "our DFT code", "run_in": "revPBE", "as_run": ["Our DFT code calculated the vibrations at Γ by perturbation theory in revPBE, for the relaxed crystal."], "in_general": "The harmonic frequencies at the zone centre of the primitive cell are calculated in the ground state's own method and magnetic order, for a metal or an insulator. They leave out the longitudinal shift, anharmonicity and the rest of the zone, so they can't show that a crystal is stable. Against 15 or more crystals' measurements, r²SCAN's and HSE06's highest frequency was typically 2 or 3% off, more if soft. Our DFT code gives the force constants, or VASP the forces on displaced atoms, from which our own scripts take them. The scripts impose the crystal's symmetry and the acoustic sum rule, and find the modes."}, "notes": ["Our DFT code calculated the vibrations at Γ by perturbation theory in revPBE, for the relaxed crystal."], "values": {"lowest_optical_vibration_at_Γ_in_cm⁻¹": 27, "highest_vibration_at_Γ_without_the_longitudinal_shift_in_cm⁻¹": 717}, "structure": {"origin_choice": 2, "cell": {"a": 10.893}, "sites": [["La", "16c", 0, 0, 0], ["Hf", "16d", 0.5, 0.5, 0.5], ["O", "8a", 0.125, 0.125, 0.125], ["O", "48f", 0.42, 0.125, 0.125]], "relaxed_in": "revPBE", "starting_structure": "a calculated one from the Materials Project"}, "notes_on_the_results": {"notes": ["Optical vibrations at Γ in cm⁻¹, each with the element that has the largest share of its kinetic energy: 27 (×3, 99% La), 73 (×3, 52% La), 78 (×2, 85% La), 94 (×3, 97% Hf), 111 (×2, 53% O), 123 (×3, 80% La), 154 (×3, 65% Hf), 189 (90% Hf), 217 (×3, 97% O), 226 (×3, 100% O), 248 (82% La), 259 (×3, 98% O), 264 (×3, 53% O), 278 (×3, 100% O), 289 (×2, 100% O), 298 (×2, 46% O), 328 (×3, 93% O), 341 (85% O), 365 (×3, 100% O), 464 (×3, 95% O), 465 (100% O), 486 (×3, 100% O), 529 (×3, 99% O), 542 (×3, 100% O), 717 (×3, 100% O). In a polar crystal these are the transverse frequencies.", "Each element's frequency in cm⁻¹, if one of its atoms moved in every primitive cell, all in step, with the other atoms held, as a root mean square over sites and directions: La 132, Hf 162 and O 400. The root mean square of all the frequencies at Γ, with the three acoustic ones as zero, is 331 cm⁻¹."]}, "run_times": {"this_calculation": ["Our DFT code, revPBE DFPT Γ-point phonons with their ground state (22 atoms, 3×3×3 k-mesh): 21 s on 16 vCPUs (AMD EPYC)."]}}